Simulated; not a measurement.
{"formula": "MgHf2", "space_group": "I4/mmm", "property": "orbital make-up of the electronic states", "method": {"name": "r²SCAN, with Löwdin's projections of the states", "program": "our DFT code", "known_error": "In our tests on 61 crystals, our DFT code and VASP agreed within 0.05 eV on a centre and 1 point on a share nine times in ten, but another choice of orbitals often changes a share by 10 to 60% of itself, and typically moves a centre by 0.1 eV, or by 0.3 for an early metal's d and 0.7 for a metal's p."}, "notes": ["Our DFT code projects the states on free atoms' orbitals, made orthogonal by Löwdin's method, and our own script averages over energy, so counts and shares are approximate.", "A shell's centre is the mean energy of the middle 80% of its filled states, over all its element's atoms, and its marks are the means around their 10% and 90% points. Its count includes its share of the bonds, so a formally empty shell has one too.", "Energies are from the Fermi level, and states are counted down to −17 eV. A shell may have gaps between its marks, so its centre is a mean and needn't be a level. Weight in a distant band can pull a mark far out, and the centre too.", "Densities of states are of both spins, and are converged to about 5%, except beside narrow peaks and in dips. Those at the Fermi level are averaged over about 0.1 eV, so beside a steep edge they take in its tail.", "The rest of the states lies in shells that aren't named, such as most elements' outer s, or in no orbital, as between the atoms. Most metals' empty p shells aren't projected on, so their neighbours' counts and shares take in part of that weight.", "These states are calculated without spin–orbit coupling, which would split Hf 5d."], "caution": "The crystal's structure or ground state is in some doubt; see the notes after the results.", "values": {"filled_shells": {"Hf 5d": {"electrons_per_atom": 3.2, "centre_eV": -1.7, "lower_mark_eV": -3.3, "upper_mark_eV": -0.6}}, "states_at_the_fermi_level_per_eV_per_atom": 0.43, "mean_states_per_eV_per_atom_in_ranges_from_the_fermi_level": {"−1.5 to 0 eV": 0.84, "−0.3 to 0 eV": 0.31, "0 to 0.3 eV": 0.53, "0 to 1.5 eV": 0.84}, "shares_at_the_fermi_level_percent": {"Hf 5d": 71, "the rest": 29}, "states_at_the_fermi_level_per_eV_per_atom_of_its_element": {"Hf 5d": 0.46}}, "structure": {"cell": {"a": 3.059, "c": 14.535}, "sites": [["Mg", "2a", 0, 0, 0], ["Hf", "4e", 0, 0, 0.3231]], "relaxed_in": "r²SCAN", "starting_structure": "a calculated one, made by putting other elements into a structure from the Materials Project or the Crystallography Open Database and relaxing it with the learned potential PET-OMat"}, "ground_state": {"method": "r²SCAN", "program": "our DFT code", "energy_above_hull_meV_per_atom": 18, "magnetic_order": "none"}, "notes_on_the_results": {"notes": ["Within 1.5 eV of the Fermi level the density of states, per eV and atom and averaged over about 0.1 eV, is highest (1.29) at −0.90 eV. It stays above half of that from −1.98 to −0.38 eV, which reaches beyond those 1.5 eV. Within 1.5 eV of the Fermi level it is lowest (0.27) at −0.15 eV.", "The remaining notes are on the crystal's structure and ground state.", "Learned potentials relaxed some other structures of this formula and put them higher, and DFT didn't calculate them, so one may still be lower."]}, "run_times": {"this_property": ["Our DFT code, r²SCAN single point with density of states (3 atoms, 12×12×12 k-mesh, 22×22×22 k-mesh for the density of states): 40 s on 4 vCPUs (AMD EPYC)."]}}